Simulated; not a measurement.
{"formula": "Ti", "space_group": "P6_3/mmc", "property": "relaxed structure and ground state", "method": {"name": "B3LYP", "program": "dft", "in_general": "The crystal is relaxed with density functional theory in a plane-wave PAW code, using B3LYP, a hybrid functional that was fitted to molecules, with a fifth of exact exchange, with spin. DFT starts from a learned potential's guess (PET-MAD or PET-OMat) where that lies near the starting structure, and from the starting structure too where the guess goes far. A few collinear magnetic orders are tried wherever a moment survives, and the relaxation keeps the starting symmetry unless such an order lowers it. All this is at 0 K, for perfectly ordered crystals, without zero-point energy, spin–orbit coupling, a Hubbard U or long-range dispersion forces. Here r²SCAN relaxes each crystal first and searches its magnetic orders. B3LYP then relaxes it again on a coarser k-mesh, and its energy is corrected to the usual mesh by the change that r²SCAN shows between the two. In HSE06, where we tested it, that leaves an error of about 2 meV per atom in an insulator, and up to 20 in a metal. Where both functionals give a crystal no moments and a gap of over 0.15 eV, and r²SCAN shows that the coarser mesh displaces its structure, that is corrected in the same way."}, "notes": ["B3LYP began from r²SCAN's result, and ran on a coarser k-mesh. Its energy is corrected to the usual mesh by the change that r²SCAN shows between the two, which in a metal leaves it uncertain by 5 to 20 meV per atom."], "structure": {"cell": {"a": 2.939, "c": 4.656}, "sites": [["Ti", "2c", "1/3", "2/3", 0.25]], "relaxed_in": "B3LYP", "starting_structure": "a measured one from the Crystallography Open Database", "before_relaxation": {"space_group": "P6_3/mmc", "cell": {"a": 2.95, "c": 4.686}, "sites": [["Ti", "2c", "1/3", "2/3", 0.25]]}}, "values": {"volume_Å3_per_atom": 17.41, "density_g_per_cm3": 4.56, "formation_energy_eV_per_atom": 0.015, "band_gap_eV": 0.0, "magnetic_order": "none"}, "measured": ["Measured at an unlisted temperature: a = 2.950 Å and c = 4.686 Å (Acta Geologica Sinica 87, 1275, 2013; COD 9017383). The relaxed volume is 1.4% smaller."], "notes_on_the_results": {"notes": ["Relaxed Ti: space group P6_3/mmc, 2 atoms in the primitive cell, 17.41 Å³ per atom, 4.56 g/cm³", "Neighbours: Ti has 12 Ti (6 at 2.88 and 6 at 2.94 Å) [anticuboctahedron].", "Formation energy: 0.015 eV per atom, from ω-Ti (space group P6/mmm, ferrimagnetic in the lowest state that our search found in B3LYP, unlike the real metal; B3LYP puts this form 15 meV per atom lower than hcp Ti).", "Magnetism: no moments. No lower state with moments came from a search in r²SCAN, or from a start with high spins in B3LYP.", "r²SCAN had relaxed the crystal to 17.30 Å³ per atom.", "Band gap (B3LYP): none, so it is a metal."]}, "run_times": {"this_calculation": ["r²SCAN single point, 5 runs (2 atoms): from 3 s (1,764 k-points, light settings) to 6 s (7,406 k-points) on 4 vCPUs (Intel Xeon), summing to 23 s.", "r²SCAN relaxation, 2 runs (2 atoms): 5 s (3,179 k-points, 6 steps) and 10 s (7,406 k-points, 4 steps) on 4 vCPUs (Intel Xeon).", "B3LYP single point, 3 runs (2 atoms, 1,521 k-points): from 71 s to 93 s (spin-polarised) on 16 vCPUs, summing to 3.9 min.", "B3LYP relaxation (2 atoms, 1,521 k-points, 4 steps): 2.1 min on 16 vCPUs (AMD EPYC).", "Together these used 99 vCPU-minutes."]}}